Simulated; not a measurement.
{"formula": "AgPbAsO4", "space_group": "P-1", "property": "Bader charges", "method": {"name": "r²SCAN, with Bader's analysis of the density", "program": "our DFT code", "known_error": "In our tests on over 100 crystals, our DFT code's and VASP's mean charges of an element differed by 0.01 e in the median, and by about 0.3 e at most, in perchlorates, where our DFT code's match a calculation with all the electrons."}, "notes": ["A Bader charge is not an oxidation state: in a salt it's usually smaller, and in an alloy it also counts how the atoms share the space.", "Our own script averages the atoms' charges, and gives any maximum of the density on a bond between two like atoms of a non-metal or metalloid to those atoms.", "The values leave out spin–orbit coupling.", "The remaining notes are on the crystal's structure and ground state.", "r²SCAN puts Cu's and Ag's filled d levels too high, so such a compound's gap is typically 0.8 to 1.5 eV too narrow, and can close.", "With spin–orbit coupling a gap in r²SCAN is usually too narrow, so it needn't be nearer the real one than the gap without."], "structure": {"cell": {"a": 4.852, "b": 5.839, "c": 7.992, "alpha": 92.18, "beta": 106.69, "gamma": 95.38}, "sites": [["Ag", "2i", 0.1699, 0.3021, 0.4948], ["Pb", "2i", 0.0922, 0.7646, 0.1734], ["As", "2i", 0.4123, 0.7304, 0.8113], ["O", "2i", 0.2165, 0.602, 0.9341], ["O", "2i", 0.211, 0.9082, 0.6746], ["O", "2i", 0.2822, 0.1145, 0.062], ["O", "2i", 0.4937, 0.4797, 0.309]], "relaxed_in": "r²SCAN", "starting_structure": "a calculated one from the Open Quantum Materials Database"}, "values": {"mean_charges_e": {"Ag": 0.62, "Pb": 1.47, "As": 2.79, "O": -1.22}, "mean_basin_volumes_Å3": {"Ag": 20.6, "Pb": 22.4, "As": 7.5, "O": 14.3}}, "ground_state": {"method": "r²SCAN", "program": "our DFT code", "energy_above_hull_meV_per_atom": 0, "magnetic_order": "none"}, "run_times": {"this_property": ["Our DFT code, r²SCAN single point with Bader charges (14 atoms, 192 k-points): 17 s on 16 vCPUs (Intel Xeon)."]}}